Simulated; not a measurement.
{"formula": "SrHfSb2", "space_group": "R-3m", "property": "surface energy and work function", "of": {"face": "(1 0 -1 4)", "termination": "Sb, with SrHf at 0.15 Å beneath it as cut"}, "method": {"name": "r²SCAN+rVV10 on a slab", "program": "dft", "known_error": "In our r²SCAN tests, work functions were 0.2 eV too low on average and up to 0.7 (37 faces of 16 crystals), and five elements' mean surface energies within 21% of measurement; compounds' are untested."}, "notes": ["The surface stress is rough: in our test on one face of a metal, it went from 0.8 to 1.9 N/m with the mesh and the thickness.", "The cut breaks 5.2 Hf–Sb (2.94 Å) and 5.2 Sr–Sb (3.28 Å) bonds per nm², for the two new faces together.", "The slab is bare and stoichiometric. A learned potential (PET-OMat) chose its cut and starting positions, from which r²SCAN+rVV10 relaxed it. A reconstruction may have been missed, and no other thickness was tried.", "The values leave out spin–orbit coupling."], "caution": "Some of these results are doubtful; see the notes after them.", "values": {"surface_energy_J_per_m2": 0.63, "work_function_eV": 3.92, "tensile_surface_stress_averaged_over_directions_N_per_m": 0.9, "outer_atoms_move_out_from_slab_middle_A": {"Sb": 0.11}}, "structure": {"cell": {"a": 4.268, "c": 22.553}, "sites": [["Sr", "3a", 0, 0, 0], ["Hf", "3b", 0, 0, 0.5], ["Sb", "6c", 0, 0, 0.2375]], "relaxed_in": "r²SCAN+rVV10", "starting_structure": "a calculated one from the Alexandria database", "slab": {"atoms": 20, "thickness_A": 15.5, "surface_cell": {"a": 4.27, "b": 8.99, "gamma": 90.0}}}, "ground_state": {"method": "r²SCAN+rVV10", "program": "dft", "energy_above_hull_meV_per_atom": 0, "magnetic_order": "none"}, "notes_on_the_results": {"notes": ["Those differ slightly, which adds to the error of any difference between the runs, and can by itself fail a check."]}, "run_times": {"this_property": ["The learned potential PET-OMat, first guess at the structure, which DFT may not use (4 atoms): 7 s on 4 vCPUs (Intel Xeon).", "The learned potential PET-OMat, screening and relaxations of candidate slabs, 3 runs (at most 112 atoms): from 18 s (1 face) to 4.0 min (13 faces) on 16 vCPUs, summing to 4.9 min.", "r²SCAN+rVV10 relaxation in a fixed cell, 4 runs (cell with vacuum): from 33 s (20 atoms, 45 k-points, 4 steps) to 3.5 min (32 atoms, 25 k-points, 7 steps) on 16 vCPUs, summing to 6.8 min.", "r²SCAN+rVV10 single point, 2 runs: 69 s (4 atoms, 1,911 k-points) and 3.2 min (20 atoms, 91 k-points, cell with vacuum) on 4 vCPUs (Intel Xeon).", "r²SCAN+rVV10 single point, 4 runs: from 18 s (8 atoms, 882 k-points) to 2.7 min (32 atoms, 49 k-points, cell with vacuum) on 16 vCPUs, summing to 6.3 min.", "r²SCAN+rVV10 single point (16 atoms, 104 k-points, cell with vacuum): 1.9 min on 16 vCPUs (Intel Xeon).", "Together these used 5.6 vCPU-hours.", "These runs were for 4 cuts of its faces together."]}}